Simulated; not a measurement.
{"formula": "KTlB2Br8", "space_group": "R-3", "property": "refractive index and optical absorption", "method": {"name": "r²SCAN+rVV10 by independent particles, moved to HSE06's gap, without excitons, local fields, phonons or spin–orbit coupling", "program": "dft", "known_error": "In our tests on 54 crystals with direct gaps over 1.2 eV, it missed the refractive index measured below the gap by 3% on average, while Abbe numbers were about a quarter too high, and absorption near the edge was often only half the measured."}, "notes": ["If p, d or f levels of Tl form a band edge, spin–orbit coupling mixes them, which can brighten a weak or forbidden transition, though not one that parity forbids.", "The onsets share the error of HSE06's gap. In our tests on ten halides of Tl or Pb, HSE06 without spin–orbit coupling missed the measured gap by 0.3 eV on average, either way.", "In our tests on five halides of Tl or Pb, HSE06's gap with the coupling was 0.4 to 1.0 eV narrower than the measured one.", "Coordinates of k are in the reciprocal axes of the conventional cell.", "The remaining notes are on the crystal's structure and ground state.", "Without spin–orbit coupling, the gap in r²SCAN+rVV10 of a halide of Tl or Pb is typically about 10% too narrow.", "With spin–orbit coupling a gap in r²SCAN+rVV10 is usually too narrow, so it needn't be nearer the real one than the gap without."], "caution": "Some of these results are doubtful; see the notes after them.", "values": {"refractive_index_at_long_wavelengths": 1.87, "electronic_permittivity": 3.48, "refractive_index_at_589_nm": 1.91, "refractive_index_at_589_nm_by_polarisation": {"across c": 1.91, "along c": 1.9}, "birefringence_at_long_wavelengths": 0.006, "birefringence_at_589_nm": 0.008, "abbe_number": 31, "onset_of_direct_absorption_at_1_per_μm_eV": 5.64, "onset_above_band_gap_eV": 0.06, "onset_of_direct_absorption_at_10_per_μm_eV": 5.7, "direct_absorption_at_589_nm_per_μm": 0, "efficiency_of_an_ideal_solar_cell_0.5_μm_thick_by_direct_absorption_percent": 0.0}, "structure": {"cell": {"a": 6.601, "c": 28.169}, "sites": [["K", "3a", 0, 0, 0], ["Tl", "3b", 0, 0, 0.5], ["B", "6c", 0, 0, 0.2404], ["Br", "6c", 0, 0, 0.1692], ["Br", "18f", 0.0169, 0.4165, 0.9317]], "relaxed_in": "r²SCAN+rVV10", "starting_structure": "a calculated one from the Alexandria database"}, "ground_state": {"method": "r²SCAN+rVV10", "program": "dft", "energy_above_hull_meV_per_atom": 6, "magnetic_order": "none"}, "notes_on_the_results": {"notes": ["Every transition is moved up by 0.71 eV, which makes the least direct gap 5.62 eV, as in HSE06. The band gap in HSE06 is 5.58 eV, and without phonons nothing is absorbed between the two.", "The transition across r²SCAN+rVV10's least direct gap, at a point near k = (0, 0, 0.5), is weak: its Kane energy 2|p|²/m is 0.35 eV, as a mean over polarisations (0.52 across c and 0.00 along c). That is summed over the 2 transitions within about 0.03 eV of the lowest. The first transition at that point whose mean Kane energy is 1 eV or more lies 0.27 eV higher. But absorption is strong just above that gap, so the transition across the least direct gap doesn't describe the edge.", "The polarisations' onsets lie close together: their spread, from where one reaches 1 per μm to where all do, is 0.02 eV.", "Up to 13 eV, the mean ε₂, smoothed by 0.1 eV, has peaks of 5.2 at 6.6 eV, 4.8 at 7.7 eV, 5.1 at 9.9 eV and 5.1 at 11.0 eV.", "Spin–orbit coupling, which is left out, narrows the least direct gap by 0.66 eV, and may move the onsets by as much."]}, "run_times": {"this_property": ["HSE06 single point with band energies (12 atoms, 25 k-points, bands at 8 k-points): 43 s on 16 vCPUs (Intel Xeon).", "r²SCAN+rVV10 single point with independent-particle optics (12 atoms, 49 k-points, 105 bands, k·p interpolation between the k-points): 64 s on 4 vCPUs (Intel Xeon).", "r²SCAN+rVV10 single point with independent-particle optics (12 atoms, 49 k-points, 1 k-point for the optics, 35 empty bands): 48 s on 4 vCPUs (Intel Xeon).", "Together these used 19 vCPU-minutes."]}}